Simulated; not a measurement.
{"formula": "Ir2S3", "space_group": "Pbcn", "property": "surface energy and band edges", "of": {"face": "(0 1 0)", "termination": "S, with 2 S at 0.39 Å beneath it as cut"}, "method": {"name": "r²SCAN on a slab, with HSE06 for the band edges that are marked so", "program": "dft", "known_error": "In our tests on ten faces, ionisation energies were on average 0.4 eV off in HSE06 and 0.8 in r²SCAN, and up to 1.1 and 1.7 too low (MgO), and seven faces' affinities 0.3 and 0.4 eV off on average, and up to 0.9 and 1.2; the surface energy is untested."}, "notes": ["The band edges are the crystal's own, and leave out the face's states in the gap.", "The cut breaks 15.3 Ir–S (2.35 to 2.42 Å) bonds per nm², for the two new faces together.", "The slab is bare and stoichiometric. A learned potential (PET-OMat) chose its cut and starting positions, from which r²SCAN relaxed it, with its middle held. A reconstruction may have been missed.", "The values leave out spin–orbit coupling."], "structure": {"cell": {"a": 8.502, "b": 6.027, "c": 6.167}, "sites": [["Ir", "8d", 0.1078, 0.2493, 0.0297], ["S", "4c", 0, 0.5452, 0.25], ["S", "8d", 0.1502, 0.1093, 0.391]], "relaxed_in": "r²SCAN", "starting_structure": "a calculated one from the Materials Project", "slab": {"atoms": 60, "thickness_A": 18.1, "surface_cell": {"a": 6.17, "b": 8.5, "gamma": 90.0}}}, "values": {"surface_energy_J_per_m2": 1.46, "ionisation_energy_eV": 5.91, "electron_affinity_eV": 4.84, "ionisation_energy_hse06_eV": 6.3, "electron_affinity_hse06_eV": 4.52, "gap_at_face_eV": 0.22, "filled_surface_states_above_valence_top_eV": 0.4, "empty_surface_states_below_conduction_bottom_eV": 0.45, "tensile_surface_stress_averaged_over_directions_N_per_m": 1.6, "outer_atoms_move_out_from_slab_middle_A": {"S": -0.02}}, "ground_state": {"method": "r²SCAN", "program": "dft", "energy_above_hull_meV_per_atom": 0, "magnetic_order": "none"}, "notes_on_the_results": {"notes": ["The band edges in HSE06 rest on its gap for the crystal, of 1.78 eV. In our tests on eight semiconductors of Ru or Ir, HSE06's gaps were 0.3 eV wider than measured on average, and r²SCAN's were the nearer in six.", "The remaining notes are on the crystal's structure and ground state.", "At its size, the gap in r²SCAN is typically 20 to 40% too narrow, by our tests, and can be under half the real one."]}, "run_times": {"this_property": ["The learned potential PET-OMat, first guess at the structure, which DFT may not use (20 atoms): 10 s on 4 vCPUs (AMD EPYC).", "The learned potential PET-OMat, screening and relaxations of candidate slabs, 3 runs (at most 128 atoms): from 50 s (1 face) to 3.1 min (12 faces) on 16 vCPUs, summing to 5.9 min.", "r²SCAN relaxation in a fixed cell, 6 runs (cell with vacuum): from 14 s (40 atoms, 9 k-points, 5 steps) to 48 s (60 atoms, 16 k-points, 5 steps) on 16 vCPUs (AMD EPYC), summing to 3.2 min.", "r²SCAN single point, 9 runs: from 17 s (40 atoms, 20 k-points, cell with vacuum) to 1.7 min (60 atoms, 63 k-points, cell with vacuum) on 16 vCPUs (AMD EPYC), summing to 5.5 min.", "r²SCAN single point, 7 runs: from 12 s (20 atoms, 100 k-points) to 33 s (40 atoms, 6 k-points, cell with vacuum) on 4 vCPUs (AMD EPYC), summing to 2.6 min.", "r²SCAN single point with band energies, 3 runs (60 atoms, cell with vacuum): from 51 s to 84 s (both of those: 20 k-points, bands at 20 k-points) on 16 vCPUs (AMD EPYC), summing to 3.3 min.", "r²SCAN single point with band energies, 2 runs (20 atoms, bands at 1 k-point): 10 s (24 k-points) and 15 s (64 k-points) on 4 vCPUs (AMD EPYC).", "HSE06 single point with band energies (20 atoms, 64 k-points, bands at 3 k-points): 51 s on 16 vCPUs (AMD EPYC).", "HSE06 single point, 3 runs (40 atoms, cell with vacuum): from 72 s to 76 s (both of those: 6 k-points) on 16 vCPUs (AMD EPYC), summing to 3.7 min.", "Together these used 6.2 vCPU-hours.", "These runs were for 4 cuts of its faces together."]}}